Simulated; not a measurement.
{"material": "TiGa₃ on N-terminated diamond(111)", "family": "contacts to diamond", "design": {"semiconductor": "diamond", "face": "(111)", "contact": "TiGa3", "termination": "N"}, "name": "TiGa₃ on N-terminated diamond(111)", "semiconductor": "diamond", "semiconductor_face": "(111)", "contact": "TiGa3", "contact_structure": "relaxed from COD 1533859", "contact_space_group": "I4/mmm", "spin": "none, so any magnetic order is left out", "terminating_element": "N", "segregated_element": null, "method": "Periodic cells of alternating semiconductor and contact, each with two interfaces and its own orientation of the contact, which takes the strain. The learned potential PET-MAD chose each cell's endings and arrangement. Our DFT code then relaxed all but the semiconductor's middle in r²SCAN (PAW, 480 eV). A barrier joins r²SCAN's Fermi level to the bulk's HSE06 band edges through the electrostatic potential in that middle, with spin–orbit coupling in the valence edge. It and the interface energy are means of the cell's two interfaces. The interface energy is against the bulk semiconductor and the strained contact, whose strain energy is the learned potential's, at the chemical potentials given, which are in the middle of any range that is left free, and against the pure element for any added atoms. That with no reservoir has each cell at the potentials that favour it least, of those that the two crystals allow. A relaxation has settled once its forces are under 0.12 eV/Å and the next step promises under 0.03 eV, or once they are under 0.35 eV/Å and two steps have gained under 0.03 eV.", "check_against_measurements": {"summary": "This method failed its comparison with measurements on such contacts. Against published hole barriers of 38 contacts on bare or terminated diamond, it was 0.62 eV off (root mean square), and 0.31 eV too high on average. The difference between two contacts or terminations was 0.66 eV off, which ties with the 0.67 eV of predicting none. Compounds and interface energies are unchecked. That comparison came before terminated faces were made to keep their order, and a rerun of most of those cases was no better. The calculated gap is 5.30 eV, against a measured 5.47 (as quoted by Baumann and Nemanich, Journal of Applied Physics 83, 2072, 1998). So these values are this method's, and aren't known to be a real contact's.", "properties": {}}, "notes": ["every interface is clean and at 0 K; the search lets the outer 3 to 4 Å of each crystal mix, which for a reactive metal can take up most or all of the contact, as that may be only 11 Å thick", "the search is short and can miss the lowest arrangement, and the barriers have no image lowering or band bending", "the k-mesh is shifted to leave out the zone's centre, so states at a band's very edge aren't sampled; a negative barrier means that the Fermi level lies in the band, and its size is rough", "VASP supplied the band edges' small steps from the k-mesh to the true extrema, and the spin–orbit shift", "each face has one terminating atom for each of its outer atoms, and the search favoured arrangements that keep that layer on it under the contact"], "electron_barrier_eV": 0.66, "hole_barrier_eV": 4.64, "hse06_band_gap_eV": 5.3, "interface_energy_J_per_m2": 4.49, "interface_energy_with_no_reservoir_J_per_m2": 4.64, "values_are": "means over the cells", "cells_without_a_result": 0, "barrier_standard_error_eV": 0.13, "barrier_standard_error_is": "from these cells' scatter", "chemical_potentials_against_the_elements_eV": {"C": 0.0, "Ti": -0.8, "Ga": -0.27}, "cells": [{"contact_face": "(101)", "contact_strains_percent": [4.3, -1.9], "area_angstrom2": 54.9, "formula": "C180Ga36N20Ti13", "electron_barrier_eV": 0.5, "hole_barrier_eV": 4.79, "interface_energy_J_per_m2": 4.76, "k_mesh": [6, 4, 1], "largest_force_eV_per_angstrom": 0.338, "relaxation_settled": true, "thickest_mixed_layer_angstrom": 0.0, "contact_atoms": 49, "contact_atoms_over_3.6_angstrom_from_the_semiconductors": 45, "structure_from_the_learned_potential": {"lattice_angstrom": [[-5.035, 0.0, 0.0], [-1.259, -10.902, 0.0], [-2.083, 2.111, 36.818]], "species": ["Ga", "Ga", "Ga", "Ga", "Ga", "Ga", "Ga", "Ga", "Ga", "Ti", "Ti", "N", "N", "N", "N", "N", "N", "N", "N", "N", "N", "C", "C", "C", "C", "C", "C", "C", "C", "C", "C", "C", "C", "C", "C", "C", "C", "C", "C", "C", "C", "C", "C", "C", "C", "C", "C", "C", "C", "C", "C", "C", "C", "C", "C", "C", "C", "C", "C", "C", "C", "C", "C", "C", "C", "C", "C", "C", "C", "C", "C", "C", "C", "C", "C", "C", "C", "C", "C", "C", "C", "C", "C", "C", "C", "C", "C", "C", "C", "C", "C", "C", "C", "C", "C", "C", "C", "C", "C", "C", "C", "C", "C", "C", "C", "C", "C", "C", "C", "C", "C", "C", "C", "C", "C", "C", "C", "C", "C", "C", "C", "C", "C", "C", "C", "C", "C", "C", "C", "C", "C", "C", "C", "C", "C", "C", "C", "C", "C", "C", "C", "C", "C", "C", "C", "C", "C", "C", "C", "C", "C", "C", "C", "C", "C", "C", "C", "C", "C", "C", "C", "C", "C", "C", "C", "C", "C", "C", "C", "C", "C", "C", "C", "C", "C", "C", "C", "C", "C", "C", "C", "C", "C", "C", "C", "C", "C", "C", "C", "C", "C", "C", "C", "C", "C", "C", "C", "C", "C", "C", "C", "N", "N", "N", "N", "N", "N", "N", "N", "N", "N", "Ti", "Ti", "Ga", "Ga", "Ga", "Ga", "Ga", "Ga", "Ga", "Ga", "Ga", "Ti", "Ti", "Ti", "Ga", "Ga", "Ga", "Ga", "Ga", "Ga", "Ga", "Ga", "Ga", "Ti", "Ti", "Ti", "Ga", "Ga", "Ga", "Ga", "Ga", "Ga", "Ga", "Ga", "Ga", "Ti", "Ti", "Ti"], "cartesian_positions_angstrom": [[-2.603, -7.664, -15.226], [-3.759, -3.714, -15.082], [-0.075, -0.122, -15.166], [-3.937, -10.051, -14.242], [-0.983, -2.699, -14.196], [-5.262, -6.37, -14.009], [-2.709, -5.595, -13.609], [-1.219, -8.951, -13.471], [-3.734, -1.478, -13.354], [-1.232, -0.573, -12.614], [-3.642, -7.963, -12.583], [-2.498, -0.004, -10.532], [-1.26, -2.151, -10.538], [-0.016, 0.003, -10.534], [-5.017, -8.704, -10.528], [-2.517, -4.366, -10.523], [-3.776, -6.565, -10.526], [-1.26, -6.536, -10.504], [-5.033, -4.363, -10.522], [-2.539, -8.692, -10.505], [-3.782, -2.179, -10.489], [-5.03, -10.164, -10.036], [-1.255, -3.646, -10.019], [-5.046, -5.806, -10.006], [-2.503, -5.808, -9.999], [-3.775, -3.641, -9.992], [-1.257, -7.961, -9.996], [-2.518, -10.158, -9.98], [-5.029, -1.461, -9.978], [-2.527, -1.466, -9.969], [-3.782, -7.979, -9.937], [-5.036, -10.171, -8.48], [-5.032, -5.807, -8.47], [-1.262, -3.625, -8.479], [-2.522, -5.807, -8.467], [-3.775, -3.635, -8.465], [-2.52, -10.166, -8.459], [-1.262, -7.987, -8.46], [-5.04, -1.449, -8.463], [-2.517, -1.445, -8.452], [-3.78, -7.984, -8.439], [-1.259, -5.082, -7.964], [-1.258, -9.44, -7.96], [-5.035, -2.906, -7.96], [-2.519, -2.903, -7.959], [-3.782, -9.441, -7.95], [-3.776, -5.084, -7.955], [-5.043, -7.258, -7.95], [-2.517, -7.256, -7.948], [-1.257, -0.721, -7.951], [-3.782, -0.718, -7.957], [-1.258, -5.078, -6.416], [-1.257, -9.443, -6.412], [-5.037, -2.909, -6.416], [-5.038, -7.262, -6.412], [-3.779, -9.442, -6.408], [-3.775, -5.084, -6.414], [-2.518, -2.898, -6.42], [-3.778, -0.722, -6.411], [-2.516, -7.264, -6.411], [-1.262, -0.724, -6.414], [-5.037, -8.715, -5.902], [-2.517, -4.35, -5.906], [-2.516, -8.718, -5.902], [-1.257, -2.178, -5.906], [-1.258, -6.533, -5.904], [-5.034, -4.36, -5.899], [-3.777, -10.896, -5.9], [-3.78, -2.178, -5.907], [-6.298, -10.897, -5.906], [-3.779, -6.538, -5.905], [-5.039, -8.721, -4.362], [-2.52, -4.355, -4.362], [-2.516, -8.718, -4.362], [-1.262, -6.541, -4.362], [-1.263, -2.179, -4.366], [-2.522, 0.001, -4.36], [-3.774, -2.181, -4.366], [-5.039, -4.359, -4.358], [-6.296, -10.897, -4.364], [-3.777, -6.542, -4.365], [-5.036, -1.453, -3.856], [-2.519, -1.451, -3.849], [-5.037, -10.172, -3.85], [-1.258, -7.993, -3.849], [-2.522, -10.172, -3.852], [-3.778, -7.996, -3.852], [-5.037, -5.814, -3.855], [-2.519, -5.81, -3.852], [-3.781, -3.632, -3.851], [-1.26, -3.63, -3.851], [-5.036, -1.454, -2.313], [-2.518, -1.454, -2.313], [-5.036, -10.175, -2.313], [-1.259, -7.995, -2.313], [-2.518, -10.175, -2.313], [-3.777, -7.995, -2.313], [-5.036, -5.814, -2.313], [-2.518, -5.814, -2.313], [-3.777, -3.634, -2.313], [-1.259, -3.634, -2.313], [-3.777, -0.727, -1.799], [-1.259, -0.727, -1.799], [-3.777, -9.448, -1.799], [-5.036, -7.268, -1.799], [-1.259, -9.448, -1.799], [-2.518, -7.268, -1.799], [-3.777, -5.088, -1.799], [-1.259, -5.088, -1.799], [-2.518, -2.907, -1.799], [-5.036, -2.907, -1.799], [-3.777, -0.727, -0.257], [-1.259, -0.727, -0.257], [-3.777, -9.448, -0.257], [-5.036, -7.268, -0.257], [-1.259, -9.448, -0.257], [-2.518, -7.268, -0.257], [-3.777, -5.088, -0.257], [-1.259, -5.088, -0.257], [-2.518, -2.907, -0.257], [-5.036, -2.907, -0.257], [-3.777, -10.902, 0.257], [-1.259, -10.902, 0.257], [-2.518, -8.722, 0.257], [-3.777, -6.541, 0.257], [-5.036, -8.722, 0.257], [-1.259, -6.541, 0.257], [-2.518, -4.361, 0.257], [-5.036, -4.361, 0.257], [-1.259, -2.18, 0.257], [-3.777, -2.18, 0.257], [-3.777, -10.902, 1.799], [-1.259, -10.902, 1.799], [-2.518, -8.722, 1.799], [-3.777, -6.541, 1.799], [-5.036, -8.722, 1.799], [-1.259, -6.541, 1.799], [-2.518, -4.361, 1.799], [-5.036, -4.361, 1.799], [-1.259, -2.18, 1.799], [-3.777, -2.18, 1.799], [-2.518, -10.175, 2.313], [-5.036, -10.175, 2.313], [-1.259, -7.995, 2.313], [-2.518, -5.814, 2.313], [-3.777, -7.995, 2.313], [-5.036, -5.814, 2.313], [-1.259, -3.634, 2.313], [-3.777, -3.634, 2.313], [-5.036, -1.454, 2.313], [-2.518, -1.454, 2.313], [-2.519, -10.167, 3.852], [-5.039, -10.166, 3.852], [-1.261, -7.988, 3.853], [-2.521, -5.813, 3.852], [-3.779, -7.987, 3.851], [-5.037, -5.813, 3.85], [-1.26, -3.631, 3.851], [-3.781, -3.631, 3.85], [-5.039, -1.448, 3.851], [-2.522, -1.453, 3.851], [-2.52, -2.905, 4.357], [-3.778, -0.721, 4.356], [-2.52, -7.265, 4.364], [-3.782, -5.083, 4.36], [-1.258, -5.086, 4.359], [-1.265, -0.722, 4.357], [-5.039, -2.903, 4.364], [-3.778, -9.44, 4.36], [-1.261, -9.44, 4.365], [-5.037, -7.266, 4.367], [-2.52, -2.897, 5.903], [-3.781, -5.083, 5.902], [-3.78, -0.723, 5.899], [-2.521, -7.262, 5.907], [-1.26, -5.085, 5.901], [-1.265, -0.721, 5.906], [-1.262, -9.441, 5.91], [-3.782, -9.444, 5.906], [-5.045, -2.9, 5.914], [-5.038, -7.265, 5.917], [-2.519, -4.356, 6.395], [-3.784, -10.898, 6.417], [-3.784, -2.179, 6.416], [-0.002, 0.002, 6.414], [-2.523, -8.714, 6.42], [-3.776, -6.534, 6.426], [-5.041, -4.352, 6.423], [-1.264, -2.169, 6.44], [-1.264, -6.535, 6.424], [-5.036, -8.723, 6.432], [-2.521, -4.365, 7.891], [-3.768, -10.882, 7.932], [-1.266, -10.886, 7.928], [-3.779, -2.184, 7.934], [-2.515, -8.707, 7.946], [-3.788, -6.538, 7.956], [-5.04, -4.38, 7.958], [-1.251, -6.539, 7.958], [-5.042, -8.703, 7.97], [-1.27, -2.183, 7.997], [-2.514, -10.167, 8.449], [-3.763, -3.649, 8.464], [-2.523, -5.779, 8.485], [-1.285, -3.645, 8.48], [-5.035, -5.809, 8.458], [-1.261, -7.985, 8.478], [-3.779, -7.984, 8.466], [-2.544, -1.444, 8.491], [-5.026, -1.45, 8.489], [-5.039, -10.196, 8.492], [-2.675, -4.38, 10.548], [-3.814, -0.898, 10.572], [-2.573, -10.88, 11.309], [-5.097, -3.414, 11.433], [-3.597, -6.759, 11.572], [-1.045, -5.985, 11.97], [-5.314, -9.661, 12.145], [-2.349, -2.298, 12.2], [-2.557, -8.653, 13.024], [-4.973, -1.332, 13.122], [-3.704, -4.69, 13.18], [-1.178, -3.83, 14.042], [-4.952, -7.546, 13.891], [-2.465, -0.231, 13.972], [-3.642, -2.763, 14.885], [-2.368, -6.456, 14.657], [-6.156, -10.123, 14.821], [-4.852, -5.402, 15.634], [-3.551, -9.008, 15.606], [-1.096, -1.75, 15.706], [-2.338, -4.342, 16.553], [-1.069, -7.95, 16.47], [-3.586, -0.698, 16.574], [-4.832, -3.312, 17.436], [-3.561, -6.939, 17.34], [-2.309, -10.574, 17.388], [-2.29, -2.299, 18.3], [-1.021, -5.91, 18.22], [-4.808, -9.549, 18.198], [-3.521, -4.84, 19.14], [-2.242, -8.491, 19.07], [-4.824, -1.235, 19.164], [-0.992, -3.793, 20.111], [-4.748, -7.482, 19.889], [-2.238, -0.125, 19.945], [-3.447, -2.706, 20.89], [-2.179, -6.419, 20.74], [-5.929, -10.02, 20.808]]}, "structure_relaxed_in_r2scan": {"lattice_angstrom": [[-5.035, 0.0, 0.0], [-1.259, -10.902, 0.0], [-2.312, 2.079, 37.677]], "species": ["Ga", "Ga", "Ga", "Ga", "Ga", "Ga", "Ga", "Ga", "Ga", "Ti", "Ti", "N", "N", "N", "N", "N", "N", "N", "N", "N", "N", "C", "C", "C", "C", "C", "C", "C", "C", "C", "C", "C", "C", "C", "C", "C", "C", "C", "C", "C", "C", "C", "C", "C", "C", "C", "C", "C", "C", "C", "C", "C", "C", "C", "C", "C", "C", "C", "C", "C", "C", "C", "C", "C", "C", "C", "C", "C", "C", "C", "C", "C", "C", "C", "C", "C", "C", "C", "C", "C", "C", "C", "C", "C", "C", "C", "C", "C", "C", "C", "C", "C", "C", "C", "C", "C", "C", "C", "C", "C", "C", "C", "C", "C", "C", "C", "C", "C", "C", "C", "C", "C", "C", "C", "C", "C", "C", "C", "C", "C", "C", "C", "C", "C", "C", "C", "C", "C", "C", "C", "C", "C", "C", "C", "C", "C", "C", "C", "C", "C", "C", "C", "C", "C", "C", "C", "C", "C", "C", "C", "C", "C", "C", "C", "C", "C", "C", "C", "C", "C", "C", "C", "C", "C", "C", "C", "C", "C", "C", "C", "C", "C", "C", "C", "C", "C", "C", "C", "C", "C", "C", "C", "C", "C", "C", "C", "C", "C", "C", "C", "C", "C", "C", "C", "C", "C", "C", "C", "C", "C", "C", "N", "N", "N", "N", "N", "N", "N", "N", "N", "N", "Ti", "Ti", "Ga", "Ga", "Ga", "Ga", "Ga", "Ga", "Ga", "Ga", "Ga", "Ti", "Ti", "Ti", "Ga", "Ga", "Ga", "Ga", "Ga", "Ga", "Ga", "Ga", "Ga", "Ti", "Ti", "Ti", "Ga", "Ga", "Ga", "Ga", "Ga", "Ga", "Ga", "Ga", "Ga", "Ti", "Ti", "Ti"], "cartesian_positions_angstrom": [[-2.405, -7.632, -15.746], [-3.635, -3.725, -15.615], [0.098, -0.166, -15.69], [-3.831, -10.087, -14.783], [-0.996, -2.78, -14.648], [-5.117, -6.402, -14.576], [-2.52, -5.609, -14.097], [-1.035, -8.922, -13.91], [-3.512, -1.542, -13.846], [-0.994, -0.535, -13.257], [-3.486, -7.996, -13.302], [-2.515, -0.007, -10.523], [-1.267, -2.18, -10.532], [-0.024, -0.012, -10.544], [-5.034, -8.724, -10.51], [-2.519, -4.364, -10.524], [-3.778, -6.558, -10.522], [-1.267, -6.537, -10.509], [-5.042, -4.374, -10.519], [-2.535, -8.706, -10.524], [-3.778, -2.191, -10.506], [-5.038, -10.182, -10.031], [-1.259, -3.646, -10.029], [-5.042, -5.817, -10.02], [-2.517, -5.806, -10.019], [-3.781, -3.644, -10.018], [-1.252, -7.98, -10.019], [-2.532, -10.182, -10.014], [-5.036, -1.472, -10.011], [-2.527, -1.456, -10.013], [-3.792, -7.991, -9.996], [-5.041, -10.182, -8.48], [-5.036, -5.819, -8.474], [-1.26, -3.638, -8.48], [-2.521, -5.819, -8.475], [-3.779, -3.641, -8.475], [-2.519, -10.176, -8.476], [-1.264, -7.998, -8.476], [-5.039, -1.452, -8.474], [-2.519, -1.457, -8.475], [-3.78, -7.996, -8.467], [-1.26, -5.091, -7.964], [-1.261, -9.45, -7.964], [-5.037, -2.909, -7.968], [-2.519, -2.912, -7.964], [-3.78, -9.452, -7.966], [-3.777, -5.092, -7.964], [-5.038, -7.271, -7.962], [-2.52, -7.271, -7.959], [-1.262, -0.728, -7.963], [-3.778, -0.731, -7.964], [-1.26, -5.09, -6.419], [-1.258, -9.45, -6.42], [-5.036, -2.908, -6.426], [-5.039, -7.267, -6.42], [-3.778, -9.447, -6.421], [-3.776, -5.091, -6.422], [-2.517, -2.909, -6.421], [-3.776, -0.728, -6.421], [-2.517, -7.27, -6.418], [-1.259, -0.727, -6.42], [-5.037, -8.72, -5.908], [-2.518, -4.361, -5.907], [-2.516, -8.724, -5.908], [-1.258, -2.182, -5.91], [-1.26, -6.542, -5.905], [-5.034, -4.362, -5.909], [-3.777, -10.901, -5.909], [-3.776, -2.182, -5.91], [-6.293, -10.904, -5.908], [-3.777, -6.544, -5.908], [-5.036, -8.722, -4.366], [-2.517, -4.361, -4.366], [-2.518, -8.724, -4.366], [-1.261, -6.542, -4.365], [-1.26, -2.182, -4.368], [-2.519, -0.001, -4.368], [-3.776, -2.182, -4.368], [-5.036, -4.364, -4.367], [-6.293, -10.905, -4.366], [-3.779, -6.544, -4.367], [-5.036, -1.457, -3.854], [-2.517, -1.454, -3.854], [-5.035, -10.175, -3.854], [-1.259, -7.996, -3.854], [-2.518, -10.178, -3.855], [-3.776, -7.997, -3.854], [-5.036, -5.817, -3.852], [-2.52, -5.815, -3.854], [-3.776, -3.637, -3.854], [-1.258, -3.636, -3.854], [-5.036, -1.454, -2.313], [-2.518, -1.454, -2.313], [-5.036, -10.175, -2.313], [-1.259, -7.995, -2.313], [-2.518, -10.175, -2.313], [-3.777, -7.995, -2.313], [-5.036, -5.814, -2.313], [-2.518, -5.814, -2.313], [-3.777, -3.634, -2.313], [-1.259, -3.634, -2.313], [-3.777, -0.727, -1.799], [-1.259, -0.727, -1.799], [-3.777, -9.448, -1.799], [-5.036, -7.268, -1.799], [-1.259, -9.448, -1.799], [-2.518, -7.268, -1.799], [-3.777, -5.088, -1.799], [-1.259, -5.088, -1.799], [-2.518, -2.907, -1.799], [-5.036, -2.907, -1.799], [-3.777, -0.727, -0.257], [-1.259, -0.727, -0.257], [-3.777, -9.448, -0.257], [-5.036, -7.268, -0.257], [-1.259, -9.448, -0.257], [-2.518, -7.268, -0.257], [-3.777, -5.088, -0.257], [-1.259, -5.088, -0.257], [-2.518, -2.907, -0.257], [-5.036, -2.907, -0.257], [-3.777, -10.902, 0.257], [-1.259, -10.902, 0.257], [-2.518, -8.722, 0.257], [-3.777, -6.541, 0.257], [-5.036, -8.722, 0.257], [-1.259, -6.541, 0.257], [-2.518, -4.361, 0.257], [-5.036, -4.361, 0.257], [-1.259, -2.18, 0.257], [-3.777, -2.18, 0.257], [-3.777, -10.902, 1.799], [-1.259, -10.902, 1.799], [-2.518, -8.722, 1.799], [-3.777, -6.541, 1.799], [-5.036, -8.722, 1.799], [-1.259, -6.541, 1.799], [-2.518, -4.361, 1.799], [-5.036, -4.361, 1.799], [-1.259, -2.18, 1.799], [-3.777, -2.18, 1.799], [-2.518, -10.175, 2.313], [-5.036, -10.175, 2.313], [-1.259, -7.995, 2.313], [-2.518, -5.814, 2.313], [-3.777, -7.995, 2.313], [-5.036, -5.814, 2.313], [-1.259, -3.634, 2.313], [-3.777, -3.634, 2.313], [-5.036, -1.454, 2.313], [-2.518, -1.454, 2.313], [-2.516, -10.174, 3.853], [-5.035, -10.173, 3.852], [-1.258, -7.993, 3.853], [-2.517, -5.813, 3.85], [-3.776, -7.992, 3.853], [-5.032, -5.816, 3.85], [-1.256, -3.633, 3.851], [-3.778, -3.633, 3.854], [-5.036, -1.453, 3.853], [-2.516, -1.453, 3.851], [-2.515, -2.906, 4.363], [-3.775, -0.726, 4.36], [-2.517, -7.265, 4.366], [-3.776, -5.088, 4.365], [-1.255, -5.088, 4.363], [-1.259, -0.726, 4.364], [-5.036, -2.906, 4.369], [-3.776, -9.447, 4.367], [-1.258, -9.446, 4.367], [-5.035, -7.268, 4.367], [-2.516, -2.906, 5.905], [-3.777, -5.088, 5.903], [-3.778, -0.726, 5.902], [-2.516, -7.264, 5.907], [-1.255, -5.088, 5.904], [-1.258, -0.724, 5.907], [-1.259, -9.444, 5.908], [-3.776, -9.444, 5.91], [-5.036, -2.907, 5.913], [-5.036, -7.267, 5.911], [-2.516, -4.362, 6.403], [-3.779, -10.9, 6.415], [-3.776, -2.18, 6.416], [0.001, 0.003, 6.41], [-2.516, -8.714, 6.419], [-3.774, -6.54, 6.418], [-5.031, -4.359, 6.422], [-1.258, -2.176, 6.426], [-1.259, -6.54, 6.42], [-5.036, -8.72, 6.426], [-2.51, -4.375, 7.928], [-3.771, -10.904, 7.951], [-1.261, -10.894, 7.942], [-3.776, -2.169, 7.949], [-2.517, -8.708, 7.962], [-3.782, -6.547, 7.962], [-5.038, -4.373, 7.963], [-1.245, -6.541, 7.964], [-5.039, -8.699, 7.977], [-1.259, -2.184, 7.975], [-2.518, -10.168, 8.438], [-3.755, -3.655, 8.462], [-2.512, -5.8, 8.472], [-1.267, -3.642, 8.451], [-5.03, -5.809, 8.451], [-1.255, -7.977, 8.475], [-3.778, -7.982, 8.47], [-2.534, -1.452, 8.464], [-5.017, -1.443, 8.475], [-5.033, -10.186, 8.475], [-2.674, -4.318, 11.028], [-3.892, -0.855, 10.981], [-2.622, -10.779, 11.62], [-5.108, -3.376, 11.692], [-3.627, -6.689, 11.862], [-1.029, -5.893, 12.316], [-5.161, -9.522, 12.386], [-2.329, -2.224, 12.522], [-2.513, -8.578, 13.356], [-4.982, -1.237, 13.436], [-3.736, -4.672, 13.499], [-1.197, -3.814, 14.343], [-4.941, -7.478, 14.198], [-2.454, -0.179, 14.293], [-3.67, -2.747, 15.179], [-2.376, -6.432, 14.991], [-6.158, -10.088, 15.107], [-4.879, -5.387, 15.964], [-3.585, -8.974, 15.936], [-1.13, -1.725, 16.017], [-2.372, -4.329, 16.88], [-1.091, -7.939, 16.8], [-3.621, -0.676, 16.896], [-4.868, -3.296, 17.72], [-3.584, -6.925, 17.693], [-2.337, -10.56, 17.704], [-2.324, -2.282, 18.613], [-1.045, -5.894, 18.537], [-4.828, -9.544, 18.515], [-3.578, -4.837, 19.453], [-2.284, -8.495, 19.396], [-4.865, -1.246, 19.475], [-1.043, -3.79, 20.425], [-4.781, -7.472, 20.237], [-2.292, -0.133, 20.307], [-3.516, -2.745, 21.216], [-2.225, -6.407, 21.079], [-6.001, -10.045, 21.121]]}}, {"contact_face": "(101)", "contact_strains_percent": [4.3, -1.9], "area_angstrom2": 54.9, "formula": "C180Ga36N20Ti13", "electron_barrier_eV": 0.54, "hole_barrier_eV": 4.76, "interface_energy_J_per_m2": 4.76, "k_mesh": [6, 4, 1], "largest_force_eV_per_angstrom": 0.335, "relaxation_settled": true, "thickest_mixed_layer_angstrom": 0.0, "contact_atoms": 49, "contact_atoms_over_3.6_angstrom_from_the_semiconductors": 45, "structure_from_the_learned_potential": {"lattice_angstrom": [[-5.035, 0.0, 0.0], [-1.259, -10.902, 0.0], [-1.465, -4.277, 36.821]], "species": ["Ga", "Ga", "Ga", "Ga", "Ga", "Ga", "Ga", "Ga", "Ga", "Ti", "Ti", "N", "N", "N", "N", "N", "N", "N", "N", "N", "N", "C", "C", "C", "C", "C", "C", "C", "C", "C", "C", "C", "C", "C", "C", "C", "C", "C", "C", "C", "C", "C", "C", "C", "C", "C", "C", "C", "C", "C", "C", "C", "C", "C", "C", "C", "C", "C", "C", "C", "C", "C", "C", "C", "C", "C", "C", "C", "C", "C", "C", "C", "C", "C", "C", "C", "C", "C", "C", "C", "C", "C", "C", "C", "C", "C", "C", "C", "C", "C", "C", "C", "C", "C", "C", "C", "C", "C", "C", "C", "C", "C", "C", "C", "C", "C", "C", "C", "C", "C", "C", "C", "C", "C", "C", "C", "C", "C", "C", "C", "C", "C", "C", "C", "C", "C", "C", "C", "C", "C", "C", "C", "C", "C", "C", "C", "C", "C", "C", "C", "C", "C", "C", "C", "C", "C", "C", "C", "C", "C", "C", "C", "C", "C", "C", "C", "C", "C", "C", "C", "C", "C", "C", "C", "C", "C", "C", "C", "C", "C", "C", "C", "C", "C", "C", "C", "C", "C", "C", "C", "C", "C", "C", "C", "C", "C", "C", "C", "C", "C", "C", "C", "C", "C", "C", "C", "C", "C", "C", "C", "C", "N", "N", "N", "N", "N", "N", "N", "N", "N", "N", "Ti", "Ti", "Ga", "Ga", "Ga", "Ga", "Ga", "Ga", "Ga", "Ga", "Ga", "Ti", "Ti", "Ti", "Ga", "Ga", "Ga", "Ga", "Ga", "Ga", "Ga", "Ga", "Ga", "Ti", "Ti", "Ti", "Ga", "Ga", "Ga", "Ga", "Ga", "Ga", "Ga", "Ga", "Ga", "Ti", "Ti", "Ti"], "cartesian_positions_angstrom": [[-2.552, -1.089, -15.247], [-1.396, -5.032, -15.093], [-5.067, -8.578, -15.153], [-2.459, -9.573, -14.228], [-4.134, -5.998, -14.15], [-4.928, -2.368, -14.03], [-2.456, -3.165, -13.614], [-5.194, -10.694, -13.518], [-1.407, -7.23, -13.36], [-1.563, -0.806, -12.63], [-3.892, -8.132, -12.586], [-1.267, -2.152, -10.536], [-3.787, -6.581, -10.543], [-5.017, -8.709, -10.529], [-5.036, -4.365, -10.52], [-2.522, -4.362, -10.533], [-0.018, -0.002, -10.526], [-2.505, -0.023, -10.519], [-2.543, -8.714, -10.512], [-1.257, -6.543, -10.52], [-3.775, -2.176, -10.485], [-5.039, -10.178, -10.031], [-1.258, -3.651, -10.031], [-1.263, -7.971, -10.013], [-2.509, -5.812, -10.02], [-5.046, -5.808, -10.015], [-3.777, -3.644, -10.005], [-5.027, -1.447, -9.983], [-2.517, -10.178, -9.98], [-2.527, -1.468, -9.965], [-3.773, -7.99, -9.948], [-5.03, -10.18, -8.474], [-1.26, -3.632, -8.484], [-1.264, -7.998, -8.469], [-2.522, -5.816, -8.48], [-5.035, -5.818, -8.48], [-3.772, -3.634, -8.472], [-2.52, -10.175, -8.459], [-5.032, -1.459, -8.46], [-3.783, -7.998, -8.442], [-2.518, -1.459, -8.457], [-1.258, -5.09, -7.975], [-1.256, -9.452, -7.96], [-3.779, -5.09, -7.962], [-5.036, -2.915, -7.96], [-2.52, -7.269, -7.948], [-3.775, -9.455, -7.95], [-5.038, -7.267, -7.951], [-3.774, -0.725, -7.952], [-2.515, -2.916, -7.955], [-1.258, -0.726, -7.949], [-1.264, -5.098, -6.425], [-3.781, -5.094, -6.42], [-1.258, -9.459, -6.417], [-5.037, -2.91, -6.42], [-5.041, -7.27, -6.413], [-3.782, -9.46, -6.415], [-2.522, -7.27, -6.414], [-2.52, -2.917, -6.415], [-3.774, -0.734, -6.413], [-1.258, -0.727, -6.416], [-2.523, -8.73, -5.904], [-2.519, -4.373, -5.911], [-5.041, -4.367, -5.909], [-3.778, -2.19, -5.907], [-5.038, -8.723, -5.907], [-3.784, -6.547, -5.899], [-1.26, -6.55, -5.904], [-1.256, -10.909, -5.904], [-1.262, -2.184, -5.906], [-3.776, -10.909, -5.898], [-3.77, -2.181, -4.371], [-2.514, -8.723, -4.365], [-2.514, -4.368, -4.373], [-5.033, -8.716, -4.365], [-5.033, -4.369, -4.366], [-1.252, -6.541, -4.368], [-3.779, -10.907, -4.365], [-6.295, -10.902, -4.37], [-1.257, -2.18, -4.363], [-3.778, -6.54, -4.363], [-5.029, -1.454, -3.854], [-2.516, -1.454, -3.852], [-5.036, -10.174, -3.854], [-1.258, -7.996, -3.846], [-2.521, -10.179, -3.852], [-3.772, -7.992, -3.855], [-5.032, -5.816, -3.847], [-2.516, -5.821, -3.851], [-3.772, -3.634, -3.852], [-1.257, -3.635, -3.855], [-5.036, -1.454, -2.313], [-2.518, -1.454, -2.313], [-5.036, -10.175, -2.313], [-1.259, -7.995, -2.313], [-2.518, -10.175, -2.313], [-3.777, -7.995, -2.313], [-5.036, -5.814, -2.313], [-2.518, -5.814, -2.313], [-3.777, -3.634, -2.313], [-1.259, -3.634, -2.313], [-3.777, -0.727, -1.799], [-1.259, -0.727, -1.799], [-3.777, -9.448, -1.799], [-5.036, -7.268, -1.799], [-1.259, -9.448, -1.799], [-2.518, -7.268, -1.799], [-3.777, -5.088, -1.799], [-1.259, -5.088, -1.799], [-2.518, -2.907, -1.799], [-5.036, -2.907, -1.799], [-3.777, -0.727, -0.257], [-1.259, -0.727, -0.257], [-3.777, -9.448, -0.257], [-5.036, -7.268, -0.257], [-1.259, -9.448, -0.257], [-2.518, -7.268, -0.257], [-3.777, -5.088, -0.257], [-1.259, -5.088, -0.257], [-2.518, -2.907, -0.257], [-5.036, -2.907, -0.257], [-3.777, -10.902, 0.257], [-1.259, -10.902, 0.257], [-2.518, -8.722, 0.257], [-3.777, -6.541, 0.257], [-5.036, -8.722, 0.257], [-1.259, -6.541, 0.257], [-2.518, -4.361, 0.257], [-5.036, -4.361, 0.257], [-1.259, -2.18, 0.257], [-3.777, -2.18, 0.257], [-3.777, -10.902, 1.799], [-1.259, -10.902, 1.799], [-2.518, -8.722, 1.799], [-3.777, -6.541, 1.799], [-5.036, -8.722, 1.799], [-1.259, -6.541, 1.799], [-2.518, -4.361, 1.799], [-5.036, -4.361, 1.799], [-1.259, -2.18, 1.799], [-3.777, -2.18, 1.799], [-2.518, -10.175, 2.313], [-5.036, -10.175, 2.313], [-1.259, -7.995, 2.313], [-2.518, -5.814, 2.313], [-3.777, -7.995, 2.313], [-5.036, -5.814, 2.313], [-1.259, -3.634, 2.313], [-3.777, -3.634, 2.313], [-5.036, -1.454, 2.313], [-2.518, -1.454, 2.313], [-2.526, -10.18, 3.854], [-5.035, -10.179, 3.848], [-1.262, -7.994, 3.848], [-2.524, -5.818, 3.849], [-3.784, -8.0, 3.85], [-5.032, -5.818, 3.853], [-1.266, -3.633, 3.843], [-3.783, -3.637, 3.853], [-5.038, -1.454, 3.853], [-2.519, -1.453, 3.852], [-2.524, -2.91, 4.353], [-5.038, -7.273, 4.352], [-3.777, -0.725, 4.368], [-1.26, -9.448, 4.362], [-3.78, -5.089, 4.359], [-1.258, -5.089, 4.361], [-1.262, -0.728, 4.362], [-5.042, -2.912, 4.355], [-2.525, -7.275, 4.358], [-3.784, -9.451, 4.362], [-5.034, -7.275, 5.9], [-1.258, -5.09, 5.908], [-2.519, -2.906, 5.892], [-3.784, -0.729, 5.911], [-1.254, -9.46, 5.909], [-5.039, -2.91, 5.895], [-1.255, -0.726, 5.902], [-2.515, -7.27, 5.897], [-3.777, -5.094, 5.907], [-3.785, -9.445, 5.907], [-1.258, -6.543, 6.392], [-1.256, -2.182, 6.397], [-2.518, -4.362, 6.405], [-3.778, -2.188, 6.404], [-6.296, -10.903, 6.419], [-5.041, -8.724, 6.417], [-3.769, -6.548, 6.416], [-2.511, -8.724, 6.42], [-2.515, -0.004, 6.429], [-5.034, -4.358, 6.424], [-1.254, -6.55, 7.89], [-1.249, -2.178, 7.905], [-2.514, -4.372, 7.917], [-3.787, -2.184, 7.919], [-1.257, -10.899, 7.94], [-5.024, -8.73, 7.943], [-2.522, -8.732, 7.954], [-3.764, -6.572, 7.954], [-3.775, -10.891, 7.971], [-5.02, -4.361, 7.975], [-5.044, -1.466, 8.442], [-3.777, -8.008, 8.451], [-5.033, -10.173, 8.458], [-3.753, -3.636, 8.474], [-1.269, -3.633, 8.466], [-2.49, -5.831, 8.458], [-2.52, -10.178, 8.484], [-5.047, -5.826, 8.466], [-1.254, -7.971, 8.478], [-2.515, -1.484, 8.469], [-1.145, -6.398, 10.532], [-2.224, -2.861, 10.573], [-3.627, -7.312, 11.307], [-4.877, -3.851, 11.453], [-1.308, -0.502, 11.55], [-3.865, -1.276, 11.994], [-5.922, -8.524, 12.121], [-2.58, -4.979, 12.183], [-5.011, -5.96, 13.098], [-3.644, -9.528, 13.022], [-1.223, -2.565, 13.192], [-3.759, -3.456, 14.043], [-6.282, -10.621, 13.887], [-2.476, -7.054, 13.963], [-1.293, -4.527, 14.869], [-2.568, -0.808, 14.666], [-5.069, -8.052, 14.798], [-5.087, -1.841, 15.635], [-2.625, -9.158, 15.615], [-3.816, -5.539, 15.705], [-2.588, -2.918, 16.524], [-5.122, -10.183, 16.483], [-1.347, -6.618, 16.57], [-5.144, -3.966, 17.386], [-1.368, -0.306, 17.353], [-3.886, -7.63, 17.411], [-2.652, -5.002, 18.239], [-3.896, -1.306, 18.192], [-1.383, -8.642, 18.272], [-1.397, -2.376, 19.082], [-3.862, -9.666, 19.16], [-5.156, -6.074, 19.148], [-3.946, -3.396, 19.897], [-1.431, -10.769, 19.961], [-2.67, -7.118, 20.089], [-1.49, -4.478, 20.727], [-2.776, -0.878, 20.806], [-5.266, -8.216, 20.879]]}, "structure_relaxed_in_r2scan": {"lattice_angstrom": [[-5.035, 0.0, 0.0], [-1.259, -10.902, 0.0], [-1.263, -4.224, 37.683]], "species": ["Ga", "Ga", "Ga", "Ga", "Ga", "Ga", "Ga", "Ga", "Ga", "Ti", "Ti", "N", "N", "N", "N", "N", "N", "N", "N", "N", "N", "C", "C", "C", "C", "C", "C", "C", "C", "C", "C", "C", "C", "C", "C", "C", "C", "C", "C", "C", "C", "C", "C", "C", "C", "C", "C", "C", "C", "C", "C", "C", "C", "C", "C", "C", "C", "C", "C", "C", "C", "C", "C", "C", "C", "C", "C", "C", "C", "C", "C", "C", "C", "C", "C", "C", "C", "C", "C", "C", "C", "C", "C", "C", "C", "C", "C", "C", "C", "C", "C", "C", "C", "C", "C", "C", "C", "C", "C", "C", "C", "C", "C", "C", "C", "C", "C", "C", "C", "C", "C", "C", "C", "C", "C", "C", "C", "C", "C", "C", "C", "C", "C", "C", "C", "C", "C", "C", "C", "C", "C", "C", "C", "C", "C", "C", "C", "C", "C", "C", "C", "C", "C", "C", "C", "C", "C", "C", "C", "C", "C", "C", "C", "C", "C", "C", "C", "C", "C", "C", "C", "C", "C", "C", "C", "C", "C", "C", "C", "C", "C", "C", "C", "C", "C", "C", "C", "C", "C", "C", "C", "C", "C", "C", "C", "C", "C", "C", "C", "C", "C", "C", "C", "C", "C", "C", "C", "C", "C", "C", "C", "N", "N", "N", "N", "N", "N", "N", "N", "N", "N", "Ti", "Ti", "Ga", "Ga", "Ga", "Ga", "Ga", "Ga", "Ga", "Ga", "Ga", "Ti", "Ti", "Ti", "Ga", "Ga", "Ga", "Ga", "Ga", "Ga", "Ga", "Ga", "Ga", "Ti", "Ti", "Ti", "Ga", "Ga", "Ga", "Ga", "Ga", "Ga", "Ga", "Ga", "Ga", "Ti", "Ti", "Ti"], "cartesian_positions_angstrom": [[-2.728, -1.111, -15.707], [-1.476, -5.041, -15.613], [-5.232, -8.568, -15.644], [-2.555, -9.545, -14.725], [-4.068, -5.928, -14.588], [-5.019, -2.323, -14.539], [-2.583, -3.162, -14.08], [-5.362, -10.729, -13.87], [-1.61, -7.188, -13.819], [-1.645, -0.763, -13.27], [-4.164, -8.185, -13.213], [-1.264, -2.163, -10.541], [-3.787, -6.556, -10.539], [-5.024, -8.712, -10.552], [-5.039, -4.365, -10.524], [-2.525, -4.368, -10.53], [-0.005, -0.0, -10.523], [-2.504, -0.018, -10.534], [-2.535, -8.701, -10.532], [-1.262, -6.537, -10.518], [-3.778, -2.184, -10.513], [-5.039, -10.174, -10.043], [-1.261, -3.645, -10.037], [-1.274, -7.975, -10.033], [-2.521, -5.817, -10.033], [-5.043, -5.808, -10.022], [-3.778, -3.642, -10.028], [-5.031, -1.447, -10.015], [-2.51, -10.192, -10.011], [-2.518, -1.454, -10.011], [-3.77, -7.981, -10.005], [-5.034, -10.171, -8.49], [-1.26, -3.63, -8.484], [-1.26, -7.992, -8.482], [-2.524, -5.815, -8.484], [-5.04, -5.811, -8.482], [-3.779, -3.633, -8.486], [-2.519, -10.176, -8.479], [-5.037, -1.454, -8.48], [-3.778, -7.995, -8.475], [-2.518, -1.454, -8.474], [-1.263, -5.084, -7.973], [-1.26, -9.446, -7.978], [-3.78, -5.086, -7.971], [-5.036, -2.907, -7.967], [-2.521, -7.267, -7.97], [-3.777, -9.449, -7.969], [-5.035, -7.265, -7.972], [-3.776, -0.724, -7.971], [-2.519, -2.908, -7.972], [-1.259, -0.726, -7.965], [-1.26, -5.088, -6.426], [-3.777, -5.086, -6.427], [-1.259, -9.446, -6.43], [-5.037, -2.908, -6.424], [-5.035, -7.266, -6.428], [-3.78, -9.449, -6.423], [-2.52, -7.265, -6.427], [-2.522, -2.909, -6.429], [-3.78, -0.728, -6.424], [-1.262, -0.729, -6.424], [-2.52, -8.718, -5.912], [-2.518, -4.361, -5.912], [-5.035, -4.361, -5.909], [-3.777, -2.183, -5.912], [-5.038, -8.717, -5.914], [-3.778, -6.54, -5.911], [-1.259, -6.544, -5.913], [-1.263, -10.901, -5.913], [-1.263, -2.183, -5.913], [-3.779, -10.904, -5.913], [-3.778, -2.177, -4.37], [-2.516, -8.72, -4.368], [-2.516, -4.356, -4.368], [-5.033, -8.717, -4.37], [-5.036, -4.358, -4.366], [-1.258, -6.54, -4.368], [-3.775, -10.9, -4.37], [-6.294, -10.897, -4.37], [-1.257, -2.181, -4.37], [-3.776, -6.54, -4.369], [-5.035, -1.449, -3.856], [-2.517, -1.453, -3.857], [-5.034, -10.173, -3.857], [-1.258, -7.995, -3.855], [-2.517, -10.173, -3.856], [-3.774, -7.992, -3.856], [-5.033, -5.813, -3.856], [-2.519, -5.811, -3.857], [-3.776, -3.63, -3.856], [-1.258, -3.631, -3.852], [-5.036, -1.454, -2.313], [-2.518, -1.454, -2.313], [-5.036, -10.175, -2.313], [-1.259, -7.995, -2.313], [-2.518, -10.175, -2.313], [-3.777, -7.995, -2.313], [-5.036, -5.814, -2.313], [-2.518, -5.814, -2.313], [-3.777, -3.634, -2.313], [-1.259, -3.634, -2.313], [-3.777, -0.727, -1.799], [-1.259, -0.727, -1.799], [-3.777, -9.448, -1.799], [-5.036, -7.268, -1.799], [-1.259, -9.448, -1.799], [-2.518, -7.268, -1.799], [-3.777, -5.088, -1.799], [-1.259, -5.088, -1.799], [-2.518, -2.907, -1.799], [-5.036, -2.907, -1.799], [-3.777, -0.727, -0.257], [-1.259, -0.727, -0.257], [-3.777, -9.448, -0.257], [-5.036, -7.268, -0.257], [-1.259, -9.448, -0.257], [-2.518, -7.268, -0.257], [-3.777, -5.088, -0.257], [-1.259, -5.088, -0.257], [-2.518, -2.907, -0.257], [-5.036, -2.907, -0.257], [-3.777, -10.902, 0.257], [-1.259, -10.902, 0.257], [-2.518, -8.722, 0.257], [-3.777, -6.541, 0.257], [-5.036, -8.722, 0.257], [-1.259, -6.541, 0.257], [-2.518, -4.361, 0.257], [-5.036, -4.361, 0.257], [-1.259, -2.18, 0.257], [-3.777, -2.18, 0.257], [-3.777, -10.902, 1.799], [-1.259, -10.902, 1.799], [-2.518, -8.722, 1.799], [-3.777, -6.541, 1.799], [-5.036, -8.722, 1.799], [-1.259, -6.541, 1.799], [-2.518, -4.361, 1.799], [-5.036, -4.361, 1.799], [-1.259, -2.18, 1.799], [-3.777, -2.18, 1.799], [-2.518, -10.175, 2.313], [-5.036, -10.175, 2.313], [-1.259, -7.995, 2.313], [-2.518, -5.814, 2.313], [-3.777, -7.995, 2.313], [-5.036, -5.814, 2.313], [-1.259, -3.634, 2.313], [-3.777, -3.634, 2.313], [-5.036, -1.454, 2.313], [-2.518, -1.454, 2.313], [-2.522, -10.175, 3.857], [-5.034, -10.175, 3.858], [-1.26, -7.991, 3.854], [-2.522, -5.814, 3.861], [-3.778, -7.997, 3.859], [-5.038, -5.813, 3.858], [-1.265, -3.633, 3.858], [-3.778, -3.634, 3.858], [-5.038, -1.45, 3.858], [-2.52, -1.457, 3.856], [-2.523, -2.909, 4.371], [-5.036, -7.266, 4.372], [-3.778, -0.726, 4.371], [-1.26, -9.446, 4.369], [-3.782, -5.087, 4.375], [-1.261, -5.088, 4.373], [-1.263, -0.727, 4.376], [-5.039, -2.907, 4.369], [-2.52, -7.268, 4.37], [-3.778, -9.449, 4.372], [-5.034, -7.268, 5.918], [-1.256, -5.087, 5.92], [-2.518, -2.903, 5.912], [-3.777, -0.726, 5.917], [-1.256, -9.448, 5.915], [-5.038, -2.905, 5.921], [-1.257, -0.722, 5.921], [-2.517, -7.269, 5.915], [-3.781, -5.091, 5.928], [-3.775, -9.444, 5.92], [-1.259, -6.541, 6.422], [-1.263, -2.178, 6.422], [-2.516, -4.355, 6.429], [-3.775, -2.18, 6.426], [-6.293, -10.896, 6.429], [-5.037, -8.72, 6.431], [-3.775, -6.542, 6.432], [-2.508, -8.72, 6.43], [-2.516, 0.002, 6.436], [-5.04, -4.361, 6.444], [-1.266, -6.56, 7.953], [-1.265, -2.181, 7.958], [-2.526, -4.318, 7.963], [-3.774, -2.188, 7.958], [-1.259, -10.899, 7.971], [-5.019, -8.739, 7.97], [-2.526, -8.718, 7.976], [-3.761, -6.565, 7.98], [-3.773, -10.879, 7.988], [-5.029, -4.363, 8.003], [-5.032, -1.457, 8.458], [-3.778, -8.003, 8.454], [-5.032, -10.172, 8.467], [-3.765, -3.629, 8.475], [-1.283, -3.604, 8.492], [-2.494, -5.836, 8.486], [-2.508, -10.16, 8.475], [-5.051, -5.83, 8.504], [-1.246, -7.973, 8.494], [-2.514, -1.47, 8.493], [-1.051, -6.437, 10.953], [-2.259, -2.94, 11.038], [-3.585, -7.401, 11.646], [-4.858, -3.876, 11.715], [-1.312, -0.561, 11.901], [-3.908, -1.38, 12.355], [-6.108, -8.651, 12.407], [-2.611, -5.058, 12.515], [-4.998, -6.033, 13.435], [-3.7, -9.579, 13.404], [-1.201, -2.596, 13.517], [-3.738, -3.46, 14.364], [-6.29, -10.679, 14.241], [-2.477, -7.076, 14.33], [-1.258, -4.529, 15.202], [-2.565, -0.83, 15.025], [-5.065, -8.056, 15.143], [-5.102, -1.879, 15.981], [-2.594, -9.173, 15.982], [-3.793, -5.54, 16.055], [-2.566, -2.926, 16.888], [-5.101, -10.186, 16.844], [-1.303, -6.615, 16.945], [-5.115, -3.966, 17.742], [-1.354, -0.314, 17.714], [-3.842, -7.617, 17.762], [-2.625, -5.002, 18.597], [-3.889, -1.315, 18.54], [-1.35, -8.645, 18.639], [-1.388, -2.388, 19.433], [-3.851, -9.654, 19.501], [-5.108, -6.046, 19.509], [-3.932, -3.404, 20.283], [-1.383, -10.772, 20.339], [-2.624, -7.098, 20.461], [-1.449, -4.48, 21.123], [-2.716, -0.852, 21.148], [-5.194, -8.152, 21.242]]}}, {"contact_face": "(110)", "contact_strains_percent": [-0.1, -5.3], "area_angstrom2": 22.0, "formula": "C64Ga17N8Ti5", "electron_barrier_eV": 0.92, "hole_barrier_eV": 4.37, "interface_energy_J_per_m2": 3.97, "rough_electron_barriers_at_the_semiconductors_upper_and_lower_faces_from_the_field_in_its_middle_eV": [0.87, 0.98], "k_mesh": [6, 6, 1], "largest_force_eV_per_angstrom": 0.177, "relaxation_settled": true, "thickest_mixed_layer_angstrom": 0.0, "contact_atoms": 22, "contact_atoms_over_3.6_angstrom_from_the_semiconductors": 22, "structure_from_the_learned_potential": {"lattice_angstrom": [[5.035, 0.0, 0.0], [-2.518, 4.361, 0.0], [-2.502, 0.01, 35.296]], "species": ["Ga", "Ga", "Ti", "Ga", "Ga", "Ga", "N", "N", "N", "N", "C", "C", "C", "C", "C", "C", "C", "C", "C", "C", "C", "C", "C", "C", "C", "C", "C", "C", "C", "C", "C", "C", "C", "C", "C", "C", "C", "C", "C", "C", "C", "C", "C", "C", "C", "C", "C", "C", "C", "C", "C", "C", "C", "C", "C", "C", "C", "C", "C", "C", "C", "C", "C", "C", "C", "C", "C", "C", "C", "C", "C", "C", "C", "C", "N", "N", "N", "N", "Ga", "Ga", "Ga", "Ti", "Ga", "Ga", "Ti", "Ga", "Ga", "Ga", "Ti", "Ga", "Ga", "Ga", "Ti", "Ga"], "cartesian_positions_angstrom": [[2.516, 2.905, -13.657], [3.776, 0.727, -13.656], [-0.007, 2.904, -12.26], [1.248, 0.721, -11.855], [3.764, 0.723, -10.989], [2.506, 2.904, -10.988], [2.516, 2.906, -8.465], [3.776, 0.726, -8.463], [1.258, 0.728, -8.45], [-0.0, 2.906, -8.446], [2.509, 1.449, -7.948], [0.009, 1.459, -7.942], [1.25, 3.63, -7.947], [-1.25, 3.642, -7.943], [1.261, 3.636, -6.416], [-0.002, 1.453, -6.414], [2.52, 1.454, -6.416], [-1.26, 3.635, -6.415], [1.259, 2.18, -5.905], [2.517, 4.362, -5.904], [3.775, 2.181, -5.904], [2.518, -0.0, -5.906], [-2.52, 4.358, -4.362], [2.516, -0.002, -4.363], [3.774, 2.178, -4.362], [1.258, 2.178, -4.361], [1.257, 0.724, -3.853], [-0.002, 2.905, -3.854], [3.774, 0.725, -3.853], [2.516, 2.904, -3.851], [1.259, 0.727, -2.313], [0.0, 2.907, -2.313], [3.777, 0.727, -2.313], [2.518, 2.907, -2.313], [2.518, 1.454, -1.799], [1.259, 3.634, -1.799], [0.0, 1.454, -1.799], [-1.259, 3.634, -1.799], [2.518, 1.454, -0.257], [1.259, 3.634, -0.257], [0.0, 1.454, -0.257], [-1.259, 3.634, -0.257], [-1.259, 2.18, 0.257], [-2.518, 4.361, 0.257], [1.259, 2.18, 0.257], [0.0, 4.361, 0.257], [-1.259, 2.18, 1.799], [-2.518, 4.361, 1.799], [1.259, 2.18, 1.799], [0.0, 4.361, 1.799], [0.0, 2.907, 2.313], [1.259, 0.727, 2.313], [2.518, 2.907, 2.313], [3.777, 0.727, 2.313], [0.0, 2.908, 3.853], [1.259, 0.729, 3.852], [2.519, 2.911, 3.854], [3.777, 0.729, 3.853], [-1.256, 3.636, 4.363], [0.001, 1.455, 4.363], [2.518, 1.456, 4.364], [1.258, 3.637, 4.364], [-1.257, 3.638, 5.905], [0.0, 1.457, 5.906], [1.257, 3.639, 5.908], [2.518, 1.46, 5.908], [0.002, 0.004, 6.417], [-1.256, 2.186, 6.418], [1.257, 2.185, 6.419], [2.516, 0.005, 6.42], [-0.008, -0.0, 7.947], [-1.268, 2.181, 7.947], [2.526, 0.01, 7.953], [1.268, 2.191, 7.952], [2.515, 2.911, 8.457], [3.774, 0.731, 8.458], [1.259, 0.733, 8.473], [0.0, 2.914, 8.474], [0.007, 2.912, 10.993], [1.264, 0.736, 10.995], [3.779, 0.729, 11.859], [2.53, 2.916, 12.273], [1.273, 0.739, 13.66], [0.014, 2.918, 13.662], [3.79, 0.734, 14.946], [2.541, 2.92, 14.947], [0.015, 2.917, 16.306], [1.274, 0.737, 16.307], [2.532, 2.914, 17.654], [3.805, 0.741, 17.654], [1.274, 0.735, 18.992], [0.016, 2.916, 18.994], [3.79, 0.732, 20.36], [2.543, 2.918, 20.363]]}, "structure_relaxed_in_r2scan": {"lattice_angstrom": [[5.035, 0.0, 0.0], [-2.518, 4.361, 0.0], [-2.488, 0.02, 37.106]], "species": ["Ga", "Ga", "Ti", "Ga", "Ga", "Ga", "N", "N", "N", "N", "C", "C", "C", "C", "C", "C", "C", "C", "C", "C", "C", "C", "C", "C", "C", "C", "C", "C", "C", "C", "C", "C", "C", "C", "C", "C", "C", "C", "C", "C", "C", "C", "C", "C", "C", "C", "C", "C", "C", "C", "C", "C", "C", "C", "C", "C", "C", "C", "C", "C", "C", "C", "C", "C", "C", "C", "C", "C", "C", "C", "C", "C", "C", "C", "N", "N", "N", "N", "Ga", "Ga", "Ga", "Ti", "Ga", "Ga", "Ti", "Ga", "Ga", "Ga", "Ti", "Ga", "Ga", "Ga", "Ti", "Ga"], "cartesian_positions_angstrom": [[2.501, 2.894, -14.715], [3.76, 0.714, -14.737], [-0.017, 2.895, -13.366], [1.241, 0.714, -12.914], [3.759, 0.715, -12.118], [2.5, 2.895, -12.124], [2.518, 2.906, -8.468], [3.774, 0.728, -8.464], [1.258, 0.726, -8.469], [-0.002, 2.907, -8.461], [2.515, 1.454, -7.966], [-0.001, 1.452, -7.966], [1.259, 3.634, -7.965], [-1.261, 3.634, -7.964], [1.259, 3.633, -6.42], [0.002, 1.451, -6.421], [2.517, 1.451, -6.421], [-1.257, 3.633, -6.42], [1.26, 2.18, -5.911], [2.519, 4.359, -5.908], [3.778, 2.178, -5.913], [2.518, -0.001, -5.908], [-2.517, 4.359, -4.365], [2.518, -0.002, -4.367], [3.777, 2.179, -4.37], [1.259, 2.179, -4.369], [1.26, 0.726, -3.854], [-0.0, 2.904, -3.854], [3.776, 0.726, -3.854], [2.518, 2.904, -3.854], [1.259, 0.727, -2.313], [0.0, 2.907, -2.313], [3.777, 0.727, -2.313], [2.518, 2.907, -2.313], [2.518, 1.454, -1.799], [1.259, 3.634, -1.799], [0.0, 1.454, -1.799], [-1.259, 3.634, -1.799], [2.518, 1.454, -0.257], [1.259, 3.634, -0.257], [0.0, 1.454, -0.257], [-1.259, 3.634, -0.257], [-1.259, 2.18, 0.257], [-2.518, 4.361, 0.257], [1.259, 2.18, 0.257], [0.0, 4.361, 0.257], [-1.259, 2.18, 1.799], [-2.518, 4.361, 1.799], [1.259, 2.18, 1.799], [0.0, 4.361, 1.799], [0.0, 2.907, 2.313], [1.259, 0.727, 2.313], [2.518, 2.907, 2.313], [3.777, 0.727, 2.313], [-0.002, 2.907, 3.855], [1.256, 0.726, 3.855], [2.516, 2.906, 3.855], [3.776, 0.727, 3.855], [-1.261, 3.633, 4.372], [-0.002, 1.454, 4.374], [2.516, 1.452, 4.369], [1.257, 3.634, 4.369], [-1.261, 3.633, 5.915], [-0.002, 1.453, 5.916], [1.257, 3.633, 5.911], [2.515, 1.452, 5.912], [-0.003, -0.001, 6.424], [-1.263, 2.179, 6.424], [1.258, 2.18, 6.423], [2.517, -0.001, 6.424], [-0.002, -0.0, 7.968], [-1.258, 2.18, 7.968], [2.519, 0.0, 7.967], [1.258, 2.178, 7.966], [2.516, 2.906, 8.46], [3.776, 0.727, 8.471], [1.259, 0.725, 8.467], [0.001, 2.909, 8.468], [0.015, 2.915, 11.788], [1.274, 0.735, 11.77], [3.792, 0.734, 12.568], [2.532, 2.914, 13.022], [1.273, 0.733, 14.388], [0.014, 2.913, 14.377], [3.79, 0.734, 15.697], [2.532, 2.914, 15.671], [0.013, 2.914, 17.047], [1.272, 0.734, 17.043], [2.531, 2.914, 18.378], [3.79, 0.734, 18.383], [1.272, 0.734, 19.713], [0.013, 2.914, 19.717], [3.789, 0.734, 21.073], [2.53, 2.914, 21.088]]}}], "notes_on_the_results": {"notes": ["the search could add or remove atoms at the chemical potentials given, as if from a reservoir, and the interface energy includes what that gained; had the two crystals been their only source, with pure elements left over, the same cells would give 4.64 J/m², or less if those elements reacted in turn"]}, "run_times": ["structure search with the learned potential PET-MAD, 3 runs (94 to 249 atoms): 873 to 2,017 s each on 16 vCPUs (AMD EPYC).", "r²SCAN relaxation in our DFT code, 3 runs (94 to 249 atoms): 596 to 1,871 s each on 16 vCPUs (Intel Xeon).", "r²SCAN single point in our DFT code, 3 runs (94 to 249 atoms): 278 to 3,052 s each on 16 vCPUs (Intel Xeon)."]}